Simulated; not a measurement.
{"formula": "GdMnTeO6", "space_group": "C2/c", "property": "effective masses", "method": {"name": "r²SCAN+U without spin–orbit coupling or phonons, as the bare bands' conductivity masses, averaged over each edge's carriers at 300 K", "program": "The DFT code and BoltzTraP2 26.3.1"}, "notes": ["A carrier's mass is the harmonic mean over directions.", "The distance to the next band is the least at one k-point, among the states within 0.1 eV of the edge.", "A density-of-states mass is that of one band with both spins which would hold as many carriers.", "The moments are held in their order, which a real crystal may have lost at 300 K. Another order, even of nearly the same energy, can halve or double a heavy mass.", "These masses can depend strongly on the U, and with the same U two codes differed by a quarter in one of our tests. Real carriers in such a crystal may hop as small polarons, which are left out.", "Coordinates of k are in the reciprocal axes of the conventional cell.", "The remaining notes are on the crystal's structure and ground state.", "In our tests on oxides, the gap in r²SCAN with a U missed measured ones by 0.5 eV on average, and was about as often too wide as too narrow.", "r²SCAN+U can choose the wrong magnetic order, or give one to a crystal that really has none.", "With a U, an order of the d orbitals can distort a crystal far more than it really does."], "caution": "Some of these results are doubtful; see the notes after them.", "structure": {"cell": {"a": 5.3, "b": 8.764, "c": 9.883, "beta": 91.49}, "sites": [["Gd", "4a", 0, 0, 0], ["Mn", "4e", 0, 0.3291, 0.25], ["Te", "4e", 0, 0.6659, 0.25], ["O", "8f", 0.1331, 0.4972, 0.3578], ["O", "8f", 0.1583, 0.1904, 0.8665], ["O", "8f", 0.1903, 0.1745, 0.3525]], "relaxed_in": "r²SCAN+U (U = 1.7 eV on Mn)", "starting_structure": "a calculated one from the Open Quantum Materials Database"}, "values": {"electron_mass_mₑ": 3.3, "electron_masses_by_direction_mₑ": {"at 29° from [101]": 2.3, "along b": 2.8, "at 5° from [10−1]": 8.8}, "electron_density_of_states_mass_mₑ": 2.3, "effective_density_of_conduction_states_at_300_K_per_cm3": 8.7e+19, "conduction_bottom_at": "zone-boundary point k = (0, 1, 0)", "distance_to_the_next_conduction_band_of_its_spin_eV": 0.01, "distance_to_the_conduction_bottom_of_the_other_spin_eV": 1.1, "hole_mass_mₑ": 2.7, "hole_masses_by_direction_mₑ": {"at 27° from a": 1.4, "along [101]": 4.7, "along b": 7.2}, "hole_density_of_states_mass_mₑ": 1.9, "effective_density_of_valence_states_at_300_K_per_cm3": 6.6e+19, "valence_top_at": "Γ", "distance_to_the_next_valence_band_of_its_spin_eV": 0.05, "distance_to_the_valence_top_of_the_other_spin_eV": 1.62}, "ground_state": {"method": "r²SCAN+U", "program": "dft", "energy_above_hull_meV_per_atom": 0, "magnetic_order": "ferromagnetic", "kind_of_order_is_decided_in_this_method": false}, "notes_on_the_results": {"notes": ["The gap of these bands, 1.28 eV, is well under HSE06's, 2.85, but HSE06 can overstate the gaps of such compounds, so either may be the nearer.", "The remaining notes are on the crystal's structure and ground state.", "The crystal's relaxation began in space group P-31c with 18 atoms in the primitive cell, and didn't keep that symmetry.", "The magnetic order is undecided, since the lowest states are too close to rank with confidence.", "The gap depends on the order: in r²SCAN+U and on the same k-points, another state, with opposed spins and no net moment, has a gap that is 0.16 eV wider."], "on_the_method": {"known_error": "We have no test on magnets or on bands as narrow as its electrons', whose masses depend strongly on the functional and the U, and whose real carriers often hop as small polarons."}}, "run_times": {"this_property": ["r²SCAN+U single point with band energies, 5 runs (18 atoms, 180 k-points, spin-polarised): from 21 s (bands at 78 k-points) to 77 s (bands at 320 k-points) on 16 vCPUs, summing to 3.5 min.", "BoltzTraP2, band interpolation and Boltzmann transport (18 atoms, 4 bands, 500 irreducible k-points): 7 s on 4 vCPUs (AMD EPYC).", "Together these used 57 vCPU-minutes."]}}